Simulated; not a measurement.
{"formula": "BaLa2O4", "space_group": "Pnma", "property": "point defect", "of": {"defect": "interstitial Ba"}, "method": {"name": "HSE06 supercell at one k-point, with the atoms held where r²SCAN left them after a search in PBEsol, and corrected for its size", "program": "VASP 6.6.1, with our DFT code for the band gap and the permittivities, and pydefect 0.10.1 for the correction", "known_error": "This sort of defect wasn't checked systematically, but donors' levels deeper than 0.1 eV were 0.3 eV from measured ones on average, and anion vacancies' 0.5 eV."}, "notes": ["Charges from +2 to 0 were calculated, in a supercell of 84 atoms whose images lie 10.7 Å apart. There, at one mean-value k-point, away from Γ, VASP relaxed seven defect structures with PBEsol, and then, with r²SCAN, the best at each charge that the defect held. A relaxation stops, often at its first step in the second functional, once it is predicted to gain under 4 meV more in the first or 8 meV in the second, and that gain is counted. One that runs out of steps may have up to 50 meV left. The size correction (after Kumagai and Oba) uses a static permittivity of 24 to 32 by axis.", "Only its likeliest places were calculated, so a lower one may have been missed. Only the nearest neighbours are listed, so longer bonds may be left out.", "The remaining notes are on the crystal's structure and ground state.", "The gap in r²SCAN is typically 20 to 30% too narrow, by our tests."], "caution": "Some of these results are doubtful; see the notes after them.", "values": {"host_band_gap_eV": 4.55, "stable_charges": [2, 1, 0], "further_charges_may_be_stable": true, "transition_levels": [{"charges": "+2/+1", "above_valence_band_eV": null, "below_conduction_band_eV": null}, {"charges": "+1/0", "above_valence_band_eV": null, "below_conduction_band_eV": null}]}, "structure": {"cell": {"a": 10.715, "b": 3.703, "c": 12.652}, "sites": [["Ba", "4c", 0.2508, 0.25, 0.1456], ["La", "4c", 0.0733, 0.25, 0.8851], ["La", "4c", 0.0844, 0.25, 0.3886], ["O", "4c", 0.0684, 0.25, 0.5778], ["O", "4c", 0.2852, 0.25, 0.8219], ["O", "4c", 0.3726, 0.25, 0.5164], ["O", "4c", 0.4915, 0.25, 0.2837]], "relaxed_in": "r²SCAN", "starting_structure": "a calculated one from the Materials Project"}, "ground_state": {"method": "r²SCAN", "program": "our DFT code", "energy_above_hull_meV_per_atom": 0, "magnetic_order": "none"}, "notes_on_the_results": {"notes": ["VASP then ran HSE06 on three of the defect's structures and on the perfect cell, with the atoms held. Those are the states that were stable in r²SCAN or might become so, and the hybrid hasn't tested any other charge. The valence-band top is the perfect cell's highest level, moved by r²SCAN's step from its k-point to the true top, and the gap of 4.5 eV is HSE06's by our DFT code.", "A carrier that is widely spread in r²SCAN isn't shown to be localised in the hybrid. In so small a cell its exchange with itself and the size correction then make its level too deep, so that isn't settled.", "As the Fermi level rises through the gap, the defect's charge goes from +2 to +1, then 0. (+2/+1) isn't settled, and came out 4.21 eV above the valence-band top and 0.33 eV below the conduction-band bottom. (+1/0) isn't settled: at a charge of 0, a further electron may well be held like the one before it, but this method can't show by how much. It isn't known whether the defect can turn negative.", "Counting from the valence-band top, the study from r²SCAN's energies, in the same gap, has (+2/+1) not settled; (+1/0) not settled. Not all of that study's levels are settled.", "At a charge of +2, it has 3 O at 2.44 Å, and one La atom has moved 1.1 Å away from it. At a charge of +1, with one unpaired electron and 68% of the atoms' spin on one Ba and three La, it has 3 O at 2.44 Å, and one La atom has moved 1.1 Å away from it.", "At a charge of +1 the structure wasn't relaxed in the hybrid, and may spread the electron too far in so polar a crystal, so its level may be deeper.", "Much of the conduction-band bottom lies on La, whose 4f levels r²SCAN misplaces, so the defect's levels are less sure than usual.", "These further numbers aren't settled. By HSE06's own states, at +2, +1 and 0, (+1/0) lies 0.35 eV inside the conduction band.", "HSE06 often makes so wide a gap too narrow, by a few tenths of an eV or, in the widest, by over 2 eV, so levels may lie further from one edge or both than is given, and one just inside the true gap may be missed.", "The remaining notes are on the crystal's structure and ground state.", "Learned potentials relaxed some other structures of this formula and put them higher, and DFT didn't calculate them, so one may still be lower."]}, "run_times": {"this_property": ["Our DFT code, r²SCAN single point (28 atoms, 20 k-points): 31 s on 4 vCPUs (AMD EPYC).", "Our DFT code, HSE06 single point with band energies (28 atoms, 12 k-points, bands at 2 k-points): 4.3 min on 16 vCPUs (AMD EPYC).", "Our DFT code, r²SCAN single point with band energies (28 atoms, 48 k-points, bands at 4 k-points): 13 s on 16 vCPUs (AMD EPYC).", "Our DFT code, r²SCAN DFPT Γ-point phonons, permittivity and Born charges with their ground state (28 atoms, 20 k-points, further k-points of its own for the field's response): 88 s on 16 vCPUs (AMD EPYC).", "pydefect, finite-size charge corrections, 17 runs: 2 to 5 s each on 4 vCPUs, summing to 51 s.", "Its runs, timed or not, include those on the perfect crystal, and the semilocal search for the defect's structures."]}}